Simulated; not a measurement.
{"formula": "U3Pt3Sb4", "space_group": "I-43d", "property": "magnetic ground state among collinear orders", "method": {"name": "r²SCAN", "program": "dft", "known_error": "On compounds of Ce, Yb and the actinides in our tests, it told rightly whether a magnet has a net moment or is an antiferromagnet in 29 of 41, and gave moments to 30 of 43 that have no magnetic order. Its competing phases and elements may have used any of our builds. Put on one zero, their energies agreed within 0.13 meV per atom in nine of ten, but about one magnetic run in fifty ended in another state."}, "notes": ["The moments are spins alone, and a site's is that within a sphere whose radius is about 0.4 of its atom's shortest bond.", "The values with spin–orbit coupling rest on a further run, with no atom moved and the spins started along c. All the others leave it out. A small change in an actinide's spin doesn't show that the coupling matters little.", "A partly filled 5f shell has several states in r²SCAN, and a calculation can end in one that is up to 0.1 eV per atom above the lowest, with another gap and another ranking of the magnetic orders.", "The moments on uranium are the spins alone, without the orbital moment, which opposes the spin and is usually as large or larger. The real moments on uranium, and their order, may be quite different, or they may vanish."], "caution": "Some of these results are doubtful; see the notes after them.", "structure": {"cell": {"a": 9.782}, "sites": [["U", "12a", 0.375, 0, 0.25], ["Pt", "12b", 0.875, 0, 0.25], ["Sb", "16c", 0.0866, 0.0866, 0.0866]], "relaxed_in": "r²SCAN", "starting_structure": "a calculated one from the Materials Project"}, "values": {"magnetic_order": "antiferromagnetic", "kind_of_order_is_decided_in_this_method": true, "net_moment_μB_per_formula_unit": 0.0, "site_moments_μB": {"U": [2.14, -2.14, 2.12, -2.12], "Pt": 0.0}, "with_spin_orbit": {"sizes_of_spin_moments_μB": {"U": 1.97}}, "without_it_on_the_same_k_points": {"sizes_of_spin_moments_μB": {"U": 2.14}}, "list_of_orders": [{"order": "the ground state's order (spins opposed in 2/3 of the U–U pairs at 4.57 Å and 1/3 at 5.46 Å)", "energy_meV_per_magnetic_atom": -12.6}, {"order": "spins opposed in 2/3 of the U–U pairs at 4.57 Å and half at 5.46 Å", "energy_meV_per_magnetic_atom": -12.5}, {"order": "spins opposed in 2/3 of the U–U pairs at 4.57 Å and none at 5.46 Å", "energy_meV_per_magnetic_atom": -12.1}, {"order": "spins opposed in half of the U–U pairs at 4.57 Å and half at 5.46 Å", "energy_meV_per_magnetic_atom": -10.5}, {"order": "parallel spins", "energy_meV_per_magnetic_atom": 0}]}, "ground_state": {"method": "r²SCAN", "program": "dft", "energy_above_hull_meV_per_atom": 0}, "notes_on_the_results": {"notes": ["By their coarse meshes of k-points, the list's energies can be several meV off.", "Spins are opposed in 2/3 of the U–U pairs at 4.58 Å and in 1/3 at 5.47 Å. The spins form (100) layers 1.2 Å apart, two up and two down.", "This is the lowest state found from nine collinear starts. The list's distances and energies, per U, are from rougher runs with fewer k-points, on the structure relaxed from parallel spins. With the two compared states relaxed and with the full k-points, this state lies 14.4 meV per U below parallel spins. The list leaves out further states, from −8.4 up.", "In its magnetic order, a distortion shifts atoms by up to 0.02 Å, which is averaged out in the structure that is given.", "The ground state's band edges weren't searched for again with spin–orbit coupling, so its gap with that may be too wide.", "Without spin–orbit coupling, a narrow gap in r²SCAN of a compound of Sb, Te, Hg or Tl can be too wide as well as too narrow."]}}